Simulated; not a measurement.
{"material": "amorphous Ge₄₁Sb₂₇S₃₂", "family": "selector and phase-change alloys", "design": {"base": "Ge", "second": "S", "second_percent": 32, "third": "Sb", "third_percent": 27, "fourth": null, "fourth_percent": 0}, "nominal_atomic_percent": {"Ge": 41.0, "S": 32.0, "Sb": 27.0}, "method": "One cell of this glass, which learned potentials quenched from the melt and DFT then relaxed. One cell's values scatter about the glass's. The melts were cooled under a load, which was chosen to bring six trial glasses near their measured densities. So fast a quench leaves more disorder than a real glass has, and the composition may really crystallise or unmix. VASP then calculated the cells in r²SCAN+rVV10 at one k-point, without spin. A cell counts as relaxed if no force is over 0.15 eV/Å. A learned potential proposes how the ions follow a strain or a field, and directions in which it slides are pinned. That can leave one cell's modulus a fifth too high. The moduli are Voigt's averages, an upper bound. Neighbours are counted within 0.4 Å of the sum of their covalent radii but not across four-membered rings, and their means are over the atoms. The mean bond length averages each kind of bond's median. The formation energy is from the elements' crystals and molecules, whose runs had their own cutoff and k-meshes, with no correction. The electrons' responses are plain r²SCAN's. The spectrum is of independent electrons on a finer mesh, with the empty bands raised by HSE06's shift. Tauc's line is fitted where α is 100,000 to 400,000 per cm. The index is at 1550 nm, from that spectrum alone. The index leaves out the defects' absorption, below the Tauc gap or under 0.25 eV in r²SCAN. A nearly gapless cell's index can be a fifth from the others'.", "check_against_measurements": {"summary": "Against measurements on chalcogenide films and glasses, this method's mean error, and its root-mean-square error in a change, were: density 3% low and 4% (32 cases, and 1 with no value); Young's modulus 14% low and 20% (32 cases); index 7% high and 11% (18 cases); dielectric constant κ 4% high and 24% (8 cases, and 2 with no value); Tauc gap 22% low and 29% (27 cases). Over amorphous materials of all sorts, they were 1% high and 2% for 50 bond lengths, and 1% high and 13% for 53 coordination numbers. Between like materials the Tauc gap did no better than predicting no change. There were too few cases to judge dielectric constant κ. No formation energy or thermal conductivity was compared.", "properties": {"density": {"bar": "met", "least_change_taken_as_resolved": "10%"}, "Young's modulus": {"bar": "missed, with an error in a change of 20%, against a bar of 13% and 44% for predicting no change", "least_change_taken_as_resolved": "22%"}, "refractive index": {"bar": "missed, with an error in a change of 11%, against a bar of 3.5% and 22% for predicting no change", "least_change_taken_as_resolved": "13%"}, "mean bond length": {"bar": "missed, with an error in a change of 2.7% among films, against a bar of 2% and 22% for predicting no change", "least_change_taken_as_resolved": "4%"}, "mean coordination number": {"bar": "missed, with an error in a change of 13% (15% among films), against a bar of 10% and 69% for predicting no change", "least_change_taken_as_resolved": "17%"}}, "failed": {"Tauc gap, between like materials": "an error in a change of 29%, against a bar of 9% and 24% for predicting no change"}}, "atoms_in_the_cell": {"Ge": 42, "S": 33, "Sb": 28}, "density_g_per_cm3": 4.739, "youngs_modulus_gpa": 36.413, "mean_coordination": 3.126, "mean_bond_length_angstrom": 2.54, "formation_energy_ev_per_atom": -0.028, "refractive_index": 4.804, "bulk_modulus_gpa": 28.459, "shear_modulus_gpa": 14.149, "hse06_gap_between_levels_at_gamma_ev": 0.568, "failures": ["It gave no response to a field. Its gap in r²SCAN is under 0.25 eV, which is too narrow for a finite field."], "structure_from_the_learned_potential": {"cubic_cell_side_angstrom": 13.843, "positions_angstrom": {"Ge": [[8.257, 11.5, 4.508], [3.915, 2.149, 3.631], [0.197, 12.698, 0.409], [2.427, 2.122, 0.314], [7.963, 7.295, 2.202], [0.894, 9.999, 0.765], [12.684, 11.477, 10.559], [11.733, 12.427, 2.851], [10.41, 3.89, 4.01], [2.572, 4.823, 7.696], [5.762, 3.139, 12.401], [8.339, 0.049, 1.478], [13.54, 11.017, 5.627], [3.635, 1.959, 7.0], [10.014, 9.631, 4.999], [3.221, 4.512, 3.248], [5.603, 12.834, 4.361], [5.859, 7.084, 5.754], [10.89, 3.251, 6.333], [0.62, 4.456, 6.075], [13.26, 0.462, 7.497], [9.392, 7.386, 4.213], [4.339, 6.717, 3.762], [11.331, 6.825, 0.489], [0.44, 5.216, 0.543], [13.125, 2.343, 5.87], [4.985, 10.721, 10.007], [5.939, 10.327, 12.331], [0.342, 1.579, 11.786], [8.378, 13.554, 12.837], [10.569, 12.619, 10.106], [6.303, 12.586, 1.963], [5.12, 8.149, 13.16], [4.193, 13.14, 9.987], [2.071, 11.596, 6.054], [8.024, 7.398, 11.137], [13.024, 5.761, 11.094], [13.749, 1.906, 3.421], [9.515, 1.557, 11.58], [3.309, 9.529, 6.508], [10.227, 3.419, 0.67], [0.72, 10.637, 9.171]], "S": [[5.838, 1.332, 4.413], [0.227, 12.834, 11.853], [1.484, 7.384, 0.811], [12.877, 4.461, 9.267], [7.986, 6.109, 5.525], [7.393, 7.82, 8.785], [11.729, 12.582, 0.578], [9.08, 7.807, 0.285], [7.671, 10.746, 2.33], [11.189, 1.978, 13.049], [13.353, 9.524, 7.362], [0.256, 1.535, 0.38], [13.713, 13.346, 3.351], [12.157, 8.985, 13.59], [2.741, 4.341, 0.877], [5.011, 3.532, 10.247], [11.442, 2.416, 2.63], [1.076, 4.816, 3.826], [13.555, 7.825, 10.447], [11.142, 5.723, 12.287], [2.754, 1.695, 12.046], [2.388, 1.37, 5.113], [7.299, 5.239, 1.662], [2.121, 2.651, 8.481], [3.891, 1.101, 1.62], [0.892, 4.788, 12.103], [12.856, 6.212, 6.091], [4.23, 4.008, 6.196], [8.069, 2.306, 1.363], [8.185, 3.501, 12.152], [1.949, 10.089, 12.56], [12.062, 12.669, 6.298], [6.066, 6.487, 11.996]], "Sb": [[9.663, 13.749, 3.8], [8.637, 11.0, 12.061], [11.083, 5.426, 7.908], [7.747, 3.718, 3.523], [10.817, 9.089, 7.554], [9.611, 1.115, 7.211], [2.174, 8.119, 4.495], [5.874, 9.806, 5.717], [3.212, 8.84, 9.124], [2.941, 12.573, 3.8], [5.91, 0.287, 12.033], [2.551, 7.732, 12.413], [12.282, 9.893, 3.529], [10.008, 10.227, 0.743], [11.436, 1.222, 9.422], [1.667, 13.006, 8.226], [7.485, 1.18, 9.109], [9.862, 11.78, 7.654], [5.373, 13.782, 7.636], [11.756, 6.169, 3.724], [7.052, 10.272, 8.337], [6.709, 3.89, 8.552], [3.04, 10.045, 2.52], [5.144, 6.633, 8.351], [8.815, 4.896, 10.178], [4.621, 12.165, 13.758], [11.555, 9.079, 11.177], [5.533, 8.392, 2.032]]}}, "structure_relaxed_by_dft": {"cubic_cell_side_angstrom": 13.811, "positions_angstrom": {"Ge": [[8.005, 11.391, 4.307], [3.866, 2.17, 3.554], [0.157, 12.613, 0.513], [2.427, 2.139, 0.254], [7.847, 7.22, 2.329], [0.791, 9.915, 0.618], [12.516, 11.49, 10.565], [11.637, 12.414, 2.977], [10.428, 3.932, 4.004], [2.61, 4.862, 7.567], [5.776, 3.159, 12.401], [8.341, 0.1, 1.398], [13.513, 10.898, 5.65], [3.592, 1.926, 6.913], [9.777, 9.603, 5.249], [3.214, 4.517, 3.125], [5.569, 12.822, 4.287], [5.806, 6.89, 5.759], [10.821, 3.291, 6.338], [0.626, 4.476, 5.967], [13.346, 0.563, 7.519], [9.277, 7.316, 4.351], [4.339, 6.692, 3.701], [11.307, 6.721, 0.466], [0.432, 5.032, 0.415], [13.077, 2.378, 5.834], [5.159, 10.721, 9.889], [6.034, 10.375, 12.238], [0.332, 1.473, 11.74], [8.595, 13.539, 12.727], [10.423, 12.681, 10.063], [6.194, 12.713, 1.818], [5.217, 8.264, 13.287], [4.245, 13.094, 10.031], [2.082, 11.581, 6.028], [8.026, 7.406, 11.182], [13.045, 5.767, 11.007], [13.722, 1.879, 3.406], [9.544, 1.775, 11.524], [3.362, 9.512, 6.478], [10.254, 3.472, 0.745], [0.709, 10.688, 9.294]], "S": [[5.781, 1.375, 4.374], [0.148, 12.719, 11.918], [1.264, 7.381, 0.72], [12.879, 4.564, 9.116], [7.928, 5.884, 5.599], [7.381, 7.727, 8.766], [11.64, 12.5, 0.681], [9.04, 7.658, 0.41], [7.512, 10.78, 2.1], [11.215, 2.07, 13.05], [13.45, 9.446, 7.479], [0.243, 1.679, 0.38], [13.675, 13.244, 3.422], [12.034, 8.918, 13.569], [2.814, 4.375, 0.761], [4.991, 3.6, 10.273], [11.378, 2.364, 2.657], [1.035, 4.728, 3.687], [13.65, 7.865, 10.6], [11.125, 5.728, 12.143], [2.746, 1.608, 11.978], [2.328, 1.373, 5.029], [6.97, 5.204, 1.889], [2.14, 2.73, 8.432], [3.826, 1.058, 1.588], [0.936, 4.712, 11.946], [12.865, 6.287, 6.024], [4.249, 3.974, 6.111], [8.073, 2.367, 1.327], [8.151, 3.667, 12.185], [2.105, 10.084, 12.52], [12.166, 12.655, 6.365], [6.142, 6.511, 12.212]], "Sb": [[9.443, 13.677, 3.825], [8.719, 10.962, 11.971], [11.058, 5.58, 7.799], [7.761, 3.63, 3.591], [10.97, 9.033, 7.826], [9.656, 1.09, 7.179], [2.121, 7.935, 4.664], [5.947, 9.609, 5.631], [3.334, 8.862, 9.106], [2.908, 12.427, 3.688], [6.044, 0.318, 11.935], [2.686, 7.726, 12.466], [11.955, 9.815, 3.642], [10.015, 10.09, 0.781], [11.531, 1.252, 9.409], [1.736, 13.023, 8.233], [7.468, 1.059, 8.973], [9.997, 11.809, 7.513], [5.281, 13.653, 7.546], [11.703, 6.254, 3.699], [7.201, 10.163, 8.216], [6.697, 3.806, 8.563], [2.765, 9.842, 2.589], [5.085, 6.592, 8.39], [8.801, 4.922, 10.138], [4.603, 12.249, 13.502], [11.471, 9.016, 11.031], [5.556, 8.647, 2.214]]}}, "run_times": ["melt and quench on a learned NEP in LAMMPS, and an anneal on PET-MAD-S 1.6, 6 runs (97 to 103 atoms): 937 to 1,317 s each on 4 vCPUs (AMD EPYC, Intel Xeon).", "r²SCAN+rVV10 relaxation in VASP, 6 runs (97 to 103 atoms): 427 to 1,195 s each on 16 vCPUs (AMD EPYC, Intel Xeon).", "r²SCAN response to a field in VASP (97 atoms): 4,041 s on 16 vCPUs (AMD EPYC).", "r²SCAN+rVV10 force constants in VASP (97 atoms): 617 s on 16 vCPUs (Intel Xeon).", "r²SCAN+rVV10 elastic constants in VASP, 6 runs (97 to 103 atoms): 607 to 1,867 s each on 16 vCPUs (AMD EPYC, Intel Xeon).", "HSE06 levels in VASP, 4 runs (97 to 103 atoms): 138 to 289 s each on 16 vCPUs (AMD EPYC).", "r²SCAN optical spectrum in VASP, 4 runs (97 to 103 atoms): 408 to 610 s each on 16 vCPUs (AMD EPYC).", "r²SCAN response to a field in VASP, with no result, 3 runs: 58 to 112 s each on 16 vCPUs (AMD EPYC, Intel Xeon)."]}